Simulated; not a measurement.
{"property": "core-level binding energies and their shifts (XPS)", "surface": "AlN(0001), with three F for every four top Al atoms", "species": "BCl3 (boron trichloride), adsorbed whole. Its B is bonded to 1 F of the surface; 2 of its Cl are each bonded to 1 Al of the surface. Within the slab 5 Al–F bonds opened and 1 Al–F bond formed.", "structure_from": "r²SCAN+rVV10 in our DFT code relaxed it, after a search with a learned potential. It's the lowest structure found in which the adsorbate stays whole, and its reactions, which may lead lower, weren't searched for. In that functional it lies at -2.12 eV from the clean slab and the free adsorbate.", "series": ["Core levels after adsorption of BCl3 on F-ended (0001) faces of semiconductors, changing the compound", "Core levels after adsorption of BCl3 on AlN(0001), changing how the surface is ended"], "slab": "The slab was cut from the bulk crystal, with 4 bilayers, and H on three in four of the back's N atoms, which fills its bands. The lowest 2 bilayers and those H are held. The top's arrangement is the lowest in DFT of several that annealing with the learned potential PET-MAD-S proposed. Here its cell has 48 N, 48 Al, 9 H, 9 F, B and 3 Cl in all, on 1.00 nm², which makes 1.00 of the added species per nm². The slab is undoped, so the field of the crystal's spontaneous polarisation isn't screened by carriers. Its lowest empty level lies at its back, which narrows its gap and can take an adsorbate's electron. In the pattern that was calculated for this cell, two F in three lean into uneven bridges.", "definition": "A binding energy is the energy that takes one electron out of that atom's core shell, with the other electrons relaxed and the nuclei held, as in the main line of an X-ray photoelectron spectrum (XPS). It counts from the clean face's vacuum level, with the substrate's own lines held where they are on the clean face, as spectra are aligned in practice. A measured spectrum counts from the sample's Fermi level, and so lies several eV lower, so it's the distances between the lines here, the substrate's included, that compare with one. A shift is this line less the other, so that a positive one is a higher binding energy. Its initial-state part is the change in the depth of the shell's Kohn–Sham level without a hole, and its final-state part is the rest, which is negative where the hole is better screened. Satellites, multiplets and vibrations are left out.", "method": "Plane-wave PAW DFT in VASP 6.6.1, in r²SCAN, HSE06 and PBEsol, all on that one structure, with a cutoff of 450 eV, real-space projectors, Gaussian smearing of 0.05 eV, the Γ point, and the Coulomb kernel cut off across the vacuum. The PAW files are N_GW, Al_GW, H, F, B and Cl_GW. Each energy is the difference of two self-consistent total energies, with and without the hole (ΔSCF). The hole is spherical and has no spin, and the rest of the core is frozen. The runs have no spin. The electron leaves the slab. Our own classical correction turns the thin slab, with a hole in every cell, into a thick solid with one hole. It treats the hole as a charge in a layered dielectric (after Komsa and Pasquarello, Phys. Rev. Lett. 110, 095505, 2013), whose permittivity is the slab's own answer to a field in r²SCAN. With a hole the bands' fillings are held, with few or no empty bands, so VASP's warnings of too few bands and of their order are expected. The energy is minimised until a step gains under 3 meV, or for at most 16 steps (twice, if those still gain over 30), in PBEsol from the ground state's orbitals, and then in each other functional from the last one's. That aims at the state which grows out of the ground state, though where the hole pulls an empty level down, electrons can drift into it. Charges are Bader's, from critic2, and count the hole's own. They're only a rough guide to a shift, since a hole makes its atom's basin swell, and the border between two atoms of one element moves easily. So a species' gain of Bader electrons overstates what the hole draws from the slab, most of all where its atom is bonded to the surface. A bond here is a distance within about 0.4 Å of the sum of two covalent radii.", "scale": "The calculation gives only differences, so each functional is made to match one measured line of each element, which no shift depends on: B 1s at 199.98 eV in BCl3 gas (as given by Beach, 1985); Cl 2p3/2 at 207.39 eV in HCl gas (as given by Beach, 1985); Al 2p3/2 at 72.7 eV from the Fermi level in aluminium (as given by Preobrajenski et al., 2021), with HSE06 made to match r²SCAN on AlCl3 gas instead; F 1s at 694.31 eV in HF gas (as given by Beach, 1985); N 1s at 405.52 eV in NH3 gas (as given by Jana and Herbert, 2023). ", "known_errors": "Our lab check was on OH, water and small molecules on oxides, half of them on TiO₂. r²SCAN missed 14 measured shifts between two lines of one element in one sample by 0.30 eV on average, or 11% of their mean size (HSE06 by 0.31 eV and PBEsol by 0.29 eV), and by 1.1 at most, and had the right sign in 14 of the 14 of 0.2 eV or more. It missed 4 distances between lines of unlike elements by 0.34 eV on average, or 0.16% (HSE06 by 0.26 eV and PBEsol by 0.53 eV), and by 0.5 at most. That met our own marks. It had no case like this one, with such a species on this sort of substrate, so these values' errors may be larger. The scale of Al is set in a metallic crystal, and carries over to other materials less well. On such scales r²SCAN's binding energies of gases were off from measurements by -0.1 to +0.1 eV for Sn, -1.2 to -0.3 eV for Ti, -1.1 to -0.3 eV for Cr, +0.3 to +0.4 eV for Fe and +0.2 to +0.9 eV for Co (at most 0.3%), and no other element was tested. A distance between such a line and another element's has that error too, and shifts between like compounds should be surer. On the molecules by which we chose the PAW files, r²SCAN's shifts differed on average from those of all-electron PySCF, whose whole core relaxes, by 0.10 eV for B (3%; 5 molecules; 0.12 eV in the final-state part alone), 0.09 eV for Cl (3%; 7 molecules; 0.03 eV in the final-state part alone), 0.15 eV for Al (6%; 6 molecules; 0.09 eV in the final-state part alone), 0.03 eV for F (3%; 8 molecules; 0.01 eV in the final-state part alone) and 0.04 eV for N (1%; 8 molecules; 0.02 eV in the final-state part alone). In tests on a few insulators and semiconductors, a line moved by 0.03 eV on average and 0.16 at most with the holes twice as far apart, at the same coverage (21 holes, in PBEsol); by 0.03 eV on average and 0.10 at most with a thicker slab (9 holes, in PBEsol); by 0.01 eV on average and 0.08 at most with a finer k-mesh (15 holes, in PBEsol); by 0.03 eV on average and 0.13 at most with a cutoff of 600 eV and exact projectors (9 holes, in r²SCAN). Between our thin slabs of one compound, the distance of the substrate's own lines from each other varies by up to about 0.4 eV (0.7 in SrTiO₃). No shift of a surface species from a free molecule was checked against measurements, and such a one also has the error of the face's vacuum level. The lines are for this coverage, and include the field of the species in the other cells. In three PBEsol tests outside metals, a quarter of the coverage moved a line by 0.14 to 0.37 eV, or 14 to 27% of the species' change to the vacuum level. A line also depends on its structure: bonds 0.02 Å shorter moved one molecule's Hf 4f by 0.22 eV.", "substrate": {"about": "Its own lines are of a hole on one atom near the clean slab's middle, which is only 5 Å under its outermost atoms, moved by their initial-state shifts to the mean of that element's atoms there.", "doubt": "This polar slab has a field of its own, which tilted the inner levels by about 0.38 eV a bilayer in a PBEsol test of one ending. That lowers the top's lines against the substrate's own by roughly 0.55 eV, which isn't taken out, and can be most of a shift.", "binding_energy_eV": {"Al 2p3/2": {"r²SCAN": 80.04, "HSE06": 80.06, "PBEsol": 79.88}, "N 1s": {"r²SCAN": 403.33, "HSE06": 403.48, "PBEsol": 403.47}}, "standard_deviation_of_those_atoms'_levels_in_r²SCAN_eV": {"Al": 0.25, "N": 0.09}, "electronic_permittivity_in_the_slab's_middle_in_r²SCAN": 4.3, "change_of_the_vacuum_level_from_the_clean_face's_in_r²SCAN_eV": 0.74}, "lines": [{"line": "B 1s", "atom": "B1", "which_is": "B in BCl3, bonded to 3 Cl, and to F of the surface", "atoms_like_it_with_itself": 1, "bond_lengths_ang": {"Cl": [1.74, 1.89, 1.94], "surface F": [1.46]}, "height_over_the_clean_face's_outermost_heavy_atom_ang": 0.9, "binding_energy_eV": {"r²SCAN": 200.46, "HSE06": 200.46, "PBEsol": 200.4}, "shifts": [{"from": "free BCl3's B bonded to 3 Cl", "eV": {"r²SCAN": 0.48, "HSE06": 0.48, "PBEsol": 0.42}, "initial-state_part_in_r²SCAN_eV": 1.71, "final-state_part_in_r²SCAN_eV": -1.23}], "in_r²SCAN": {"bader_charge_without_and_with_the_hole_e": [2.14, 0.95], "species'_gain_of_bader_electrons_with_the_hole": 0.35, "correction_for_the_hole's_images_already_included_eV": 3.53}}, {"line": "Cl 2p3/2", "atom": "Cl2", "which_is": "Cl in BCl3, bonded to B, and to Al of the surface", "atoms_like_it_with_itself": 2, "bond_lengths_ang": {"B": [1.89], "surface Al": [2.3]}, "height_over_the_clean_face's_outermost_heavy_atom_ang": 0.5, "binding_energy_eV": {"r²SCAN": 206.59, "HSE06": 206.63, "PBEsol": 206.55}, "shifts": [{"from": "free BCl3's Cl bonded to B", "eV": {"r²SCAN": -0.29, "HSE06": -0.26, "PBEsol": -0.32}, "initial-state_part_in_r²SCAN_eV": 1.23, "final-state_part_in_r²SCAN_eV": -1.52}], "in_r²SCAN": {"bader_charge_without_and_with_the_hole_e": [-0.7, 0.0], "species'_gain_of_bader_electrons_with_the_hole": 0.17, "range_of_the_like_atoms'_initial-state_shifts_from_this_one_eV": [0.0, 0.06], "correction_for_the_hole's_images_already_included_eV": 3.41}}, {"line": "Cl 2p3/2", "atom": "Cl3", "which_is": "Cl in BCl3, bonded to B", "atoms_like_it_with_itself": 1, "bond_lengths_ang": {"B": [1.74]}, "height_over_the_clean_face's_outermost_heavy_atom_ang": 2.6, "binding_energy_eV": {"r²SCAN": 205.9, "HSE06": 205.91, "PBEsol": 205.92}, "shifts": [{"from": "free BCl3's Cl bonded to B", "eV": {"r²SCAN": -0.97, "HSE06": -0.98, "PBEsol": -0.94}, "initial-state_part_in_r²SCAN_eV": -0.02, "final-state_part_in_r²SCAN_eV": -0.95}], "in_r²SCAN": {"bader_charge_without_and_with_the_hole_e": [-0.65, 0.1], "species'_gain_of_bader_electrons_with_the_hole": 0.14, "correction_for_the_hole's_images_already_included_eV": 3.75}}, {"line": "Al 2p3/2", "atom": "Al4", "which_is": "surface Al bonded to 3 N, and to Cl of the species", "atoms_like_it_with_itself": 2, "bond_lengths_ang": {"N": [1.85, 1.87, 1.87], "species Cl": [2.3]}, "height_over_the_clean_face's_outermost_heavy_atom_ang": -1.8, "binding_energy_eV": {"r²SCAN": 80.33, "HSE06": 80.36, "PBEsol": 80.13}, "shifts": [{"from": "the substrate's own line", "eV": {"r²SCAN": 0.29, "HSE06": 0.3, "PBEsol": 0.25}, "initial-state_part_in_r²SCAN_eV": 0.2, "final-state_part_in_r²SCAN_eV": 0.09}], "in_r²SCAN": {"bader_charge_without_and_with_the_hole_e": [2.39, 2.63], "range_of_the_like_atoms'_initial-state_shifts_from_this_one_eV": [0.0, 0.08], "correction_for_the_hole's_images_already_included_eV": 3.11}}, {"line": "F 1s", "atom": "F5", "which_is": "surface F bonded to Al, and to B of the species", "atoms_like_it_with_itself": 1, "bond_lengths_ang": {"Al": [1.84], "species B": [1.46]}, "height_over_the_clean_face's_outermost_heavy_atom_ang": 0.0, "binding_energy_eV": {"r²SCAN": 694.19, "HSE06": 694.13, "PBEsol": 694.06}, "in_r²SCAN": {"bader_charge_without_and_with_the_hole_e": [-0.88, -0.09], "correction_for_the_hole's_images_already_included_eV": 3.37}}, {"line": "Al 2p3/2", "atom": "Al6", "which_is": "surface Al bonded to F and 3 N", "atoms_like_it_with_itself": 1, "bond_lengths_ang": {"F": [1.65], "N": [1.9, 1.92, 1.92]}, "height_over_the_clean_face's_outermost_heavy_atom_ang": -1.7, "binding_energy_eV": {"r²SCAN": 79.71, "HSE06": 79.73, "PBEsol": 79.54}, "shifts": [{"from": "the substrate's own line", "eV": {"r²SCAN": -0.33, "HSE06": -0.33, "PBEsol": -0.34}, "initial-state_part_in_r²SCAN_eV": -0.74, "final-state_part_in_r²SCAN_eV": 0.41}], "in_r²SCAN": {"bader_charge_without_and_with_the_hole_e": [2.43, 2.77], "correction_for_the_hole's_images_already_included_eV": 3.09}}, {"line": "Al 2p3/2", "atom": "Al7", "which_is": "surface Al bonded to 3 N and F", "atoms_like_it_with_itself": 1, "bond_lengths_ang": {"N": [1.86, 1.88, 1.91], "F": [1.94]}, "height_over_the_clean_face's_outermost_heavy_atom_ang": -1.8, "binding_energy_eV": {"r²SCAN": 80.95, "HSE06": 81.0, "PBEsol": 80.74}, "shifts": [{"from": "the substrate's own line", "eV": {"r²SCAN": 0.91, "HSE06": 0.95, "PBEsol": 0.86}, "initial-state_part_in_r²SCAN_eV": 0.63, "final-state_part_in_r²SCAN_eV": 0.28}], "in_r²SCAN": {"bader_charge_without_and_with_the_hole_e": [2.42, 2.68], "correction_for_the_hole's_images_already_included_eV": 3.04}}, {"line": "F 1s", "atom": "F8", "which_is": "surface F bonded to Al", "atoms_like_it_with_itself": 4, "bond_lengths_ang": {"Al": [1.65]}, "height_over_the_clean_face's_outermost_heavy_atom_ang": -0.1, "binding_energy_eV": {"r²SCAN": 690.13, "HSE06": 690.07, "PBEsol": 690.12}, "in_r²SCAN": {"bader_charge_without_and_with_the_hole_e": [-0.85, -0.01], "range_of_the_like_atoms'_initial-state_shifts_from_this_one_eV": [-0.12, 0.2], "correction_for_the_hole's_images_already_included_eV": 3.27}}], "agreement_of_the_functionals": {"shifts_whose_sign_they_agree_on": 6, "shifts_whose_sign_they_disagree_on": 0, "their_mean_span": "0.05 eV, or 9% of the shifts' mean size"}, "clean_face's_top_atoms'_binding_energies_in_r²SCAN_eV": ["F bonded to Al, 0.0 Å deep: 690.78", "Al bonded to 3 N and 2 F, 1.7 Å deep: 81.33", "F bonded to 2 Al, 0.5 Å deep: 692.13", "Al bonded to F and 3 N, 1.7 Å deep: 80.08", "Al bonded to F and 3 N, 1.8 Å deep: 80.69"], "structure": {"about": "In Å, with z along the outward normal. The atoms with lines are numbered, and the rest of the species and the slab's nearest atoms follow.", "cell_ang": [[10.752, 0.0, 0.0], [-5.376, 9.311, 0.0], [0.0, 0.0, 24.0]], "atoms": ["B1 0.00 0.00 0.00", "Cl2 -1.13 1.45 -0.44", "Cl3 0.49 0.02 1.67", "Al4 -1.17 1.45 -2.74", "F5 1.14 0.03 -0.92", "Al6 -1.14 -4.73 -2.60", "Al7 4.07 -1.71 -2.71", "F8 -3.87 -6.44 -0.98", "Cl -0.95 -1.63 -0.42", "Al -3.82 -6.30 -2.63", "F -1.04 -4.59 -0.96", "Al 1.52 -0.09 -2.72", "N -2.05 2.99 -3.27", "N 3.37 -3.27 -3.42", "N 0.63 1.45 -3.28", "N -2.07 -0.11 -3.25", "N 3.29 -0.10 -3.28", "N -2.02 -6.29 -3.24", "N 5.91 -1.65 -3.20", "N -2.08 -3.19 -3.25", "N 0.69 -4.68 -3.21", "F 2.62 -2.05 -1.46", "Al -1.18 -1.67 -2.72", "Al 1.66 -3.13 -2.72", "N 0.62 -1.64 -3.26", "N -4.72 -4.77 -3.27", "Al -2.06 3.00 -5.15", "Al -2.07 -0.10 -5.15", "N -1.17 1.45 -5.76", "Al 0.63 1.46 -5.16", "Al 3.32 -0.09 -5.16", "Al 3.34 -3.23 -5.24", "N 4.21 -1.64 -5.78"]}, "run_times": ["the ground state of a slab in VASP, in PBEsol and then r²SCAN and then HSE06, with its answer to a field (118 atoms): 879 s on 16 vCPUs (Intel Xeon).", "a core hole of a slab in VASP, in PBEsol and then r²SCAN and then HSE06, 8 runs (118 atoms): 423 to 765 s each on 16 vCPUs (AMD EPYC, Intel Xeon)."]}